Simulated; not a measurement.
{"formula": "MgAl2SiN4", "space_group": "I-42m", "property": "point defect", "of": {"defect": "Ni on Mg's site"}, "method": {"name": "HSE06 supercell at one k-point, with the atoms held where r²SCAN left them after a search in PBEsol, and corrected for its size", "program": "VASP 6.6.1, with our DFT code for the band gap and the permittivities, and pydefect 0.10.1 for the correction", "known_error": "Twelve levels of V to Ni in five semiconductors, none an oxide or halide, lay 0.2 eV too near the valence band on average and up to 0.75."}, "notes": ["Charges from +2 to −2 were calculated, in a supercell of 80 atoms whose images lie 9.5 Å apart. There, at one mean-value k-point, away from Γ, VASP relaxed 22 defect structures with PBEsol, and then, with r²SCAN, the best at each charge that the defect held. A relaxation stops, often at its first step in the second functional, once it is predicted to gain under 4 meV more in the first or 8 meV in the second, and that gain is counted. One that runs out of steps may have up to 50 meV left. The size correction (after Kumagai and Oba) uses a static permittivity of 7.8 to 8.6 by axis.", "VASP then ran HSE06 on four of the defect's structures and on the perfect cell, with the atoms held. Those are the states that were stable in r²SCAN or might become so, with any other spin that lay lowest in PBEsol but that neither of the two could hold, and the hybrid hasn't tested any other charge. The valence-band top is the perfect cell's highest level, moved by r²SCAN's step from its k-point to the true top, and the gap of 4.5 eV is HSE06's by our DFT code.", "Where Ni has a partly filled d or f shell, its levels are less sure, since its structures and spins come from semilocal functionals, and a hybrid too can misplace such a shell.", "An electron that might trap itself beside it wasn't sought. Only the nearest neighbours are listed, so longer bonds may be left out.", "The remaining notes are on the crystal's structure and ground state.", "The gap in r²SCAN is typically 20 to 30% too narrow, by our tests."], "caution": "Some of these results are doubtful; see the notes after them.", "values": {"host_band_gap_eV": 4.48, "stable_charges": [1, 0, -1], "transition_levels": [{"charges": "+1/0", "above_valence_band_eV": 1.0, "below_conduction_band_eV": 3.48}, {"charges": "0/-1", "above_valence_band_eV": 3.55, "below_conduction_band_eV": 0.93}]}, "structure": {"cell": {"a": 4.466, "c": 8.417}, "sites": [["Mg", "2a", 0, 0, 0], ["Al", "4d", 0, 0.5, 0.25], ["Si", "2b", 0, 0, 0.5], ["N", "8i", 0.2211, 0.2211, 0.3737]], "relaxed_in": "r²SCAN", "starting_structure": "a calculated one from the Alexandria database"}, "ground_state": {"method": "r²SCAN", "program": "our DFT code", "energy_above_hull_meV_per_atom": 43, "magnetic_order": "none"}, "notes_on_the_results": {"notes": ["As the Fermi level rises through the gap, the defect's charge goes from +1 to 0, then −1. (+1/0) lies 1.00 eV above the valence-band top and 3.48 eV below the conduction-band bottom. (0/−1) lies 3.55 eV above the valence-band top and 0.93 eV below the conduction-band bottom.", "Counting from the valence-band top, the study from r²SCAN's energies, in the same gap, has (+2/+1) at 0.09 eV; (+1/0) at 1.54 eV; (0/−1) at 3.60 eV.", "At a charge of 0, with two unpaired electrons and 90% of the atoms' spin on one Ni, it has 4 N at 2.02 to 2.05 Å, where Mg had 4 N at 2.06 Å. At a charge of −1, with one unpaired electron and 96% of the atoms' spin on one Ni, it has 4 N at 2.08 Å, where Mg had 4 N at 2.06 Å. At a charge of +1, with three unpaired electrons and 71% of the atoms' spin on one Ni, it has 4 N at 1.98 Å, where Mg had 4 N at 2.06 Å.", "HSE06 often makes so wide a gap too narrow, by a few tenths of an eV or, in the widest, by over 2 eV, so levels may lie further from one edge or both than is given, and one just inside the true gap may be missed."]}, "run_times": {"this_property": ["Our DFT code, r²SCAN single point (8 atoms, 5×5×5 k-mesh): 6 s on 4 vCPUs (AMD EPYC).", "Our DFT code, HSE06 single point with band energies (8 atoms, 75 k-points, bands at 4 k-points): 20 s on 16 vCPUs (AMD EPYC).", "Our DFT code, r²SCAN single point with band energies (8 atoms, 245 k-points, bands at 4 k-points): 7 s on 4 vCPUs (AMD EPYC).", "Our DFT code, r²SCAN DFPT Γ-point phonons, permittivity and Born charges with their ground state (8 atoms, 5×5×5 k-mesh, further k-points of its own for the field's response): 16 s on 4 vCPUs (Intel Xeon 6975P-C).", "pydefect, finite-size charge corrections, 24 runs: 2 to 3 s each on 4 vCPUs (AMD EPYC), summing to 62 s.", "Its runs, timed or not, include those on the perfect crystal, and the semilocal search for the defect's structures."]}}